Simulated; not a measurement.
{"formula": "TaW2MoB4", "space_group": "Pmm2", "property": "relaxed structure and formation energy", "method": {"name": "r²SCAN", "program": "our DFT code", "known_error": "On alloys and other crystals with few anions or none in our tests, it missed measured formation enthalpies by 0.05 eV per atom and volumes by 1.5% on average. Its competing phases and elements may have used any of our builds. Put on one zero, their energies agreed within 0.13 meV per atom in nine of ten, but about one magnetic run in fifty ended in another state."}, "notes": ["A learned potential took the relaxation's first steps, and DFT finished it. No distortion of lower symmetry was looked for, except any that an order of spins or orbitals brings, so the crystal may be unstable against one.", "The values with spin–orbit coupling rest on a further run, with no atom moved. All the others leave it out. In our tests on six compounds, our DFT code and VASP differed by 0.01 eV per atom on average in the coupling's effect on the formation energy.", "The hull is built from a list of measured and predicted phases of these elements, in the same method. Most of those were relaxed by a learned potential and then loosely by DFT, which in a few left the potential's cell as it was.", "In our tests the cohesive energies of 22 transition metals missed by 0.4 eV per atom on average, and a compound carries its elements' errors in proportion.", "The states at the Fermi level are averaged over about 0.1 eV.", "A label such as W1 counts that element's sites, in the structure's order.", "Our list of phases has no other structure of this formula, so none was compared."], "values": {"formation_energy_eV_per_atom": -0.537, "energy_above_hull_meV_per_atom": 13, "cohesive_energy_eV_per_atom": 7.32, "band_gap_eV": 0.0, "states_at_fermi_level_per_eV_per_atom": 0.33, "unenhanced_sommerfeld_coefficient_mJ_per_K2_per_mol_of_atoms": 0.77, "density_g_per_cm3": 13.55, "volume_Å3_per_atom": 10.54, "magnetic_order": "none", "formation_energy_with_spin_orbit_eV_per_atom": -0.527, "band_gap_with_spin_orbit_eV": 0.0, "states_at_fermi_level_with_spin_orbit_per_eV_per_atom": 0.33, "dimensions_of_bonding": 3, "is_polar": true, "nearest_neighbours_Å": {"B–B": 1.84, "Mo–B": 2.33, "W–B": 2.33, "Ta–B": 2.35}, "neighbours": {"Ta": "7 B (4 at 2.35, 2 at 2.39 and 1 at 2.52 Å), 6 W (4 at 2.87 and 2 at 2.94 Å) and 4 Ta (2 at 3.09 and 2 at 3.19 Å)", "W1": "7 B (4 at 2.34, 2 at 2.35 and 1 at 2.49 Å), 4 Mo at 2.85 Å, 2 Ta at 2.94 Å and 4 W (2 at 3.09 and 2 at 3.19 Å)", "W2": "7 B (4 at 2.33, 2 at 2.36 and 1 at 2.59 Å), 4 Ta at 2.87 Å, 2 Mo at 2.89 Å and 4 W (2 at 3.09 and 2 at 3.19 Å)", "Mo": "7 B (4 at 2.33, 2 at 2.37 and 1 at 2.50 Å), 6 W (4 at 2.85 and 2 at 2.89 Å) and 4 Mo (2 at 3.09 and 2 at 3.19 Å)", "B1": "2 B at 1.86 Å (112° apart), 4 W at 2.33 Å, 2 Mo at 2.37 Å and 1 Ta at 2.52 Å", "B2": "2 B at 1.84 Å (114° apart), 4 W at 2.34 Å, 2 Ta at 2.39 Å and 1 Mo at 2.50 Å", "B3": "2 B at 1.86 Å (112° apart), 4 Mo at 2.33 Å and 3 W (2 at 2.36 and 1 at 2.49 Å)", "B4": "2 B at 1.84 Å (114° apart), 3 W (2 at 2.35 and 1 at 2.59 Å) and 4 Ta at 2.35 Å"}, "lowest_mixture_of_other_formulas": [{"formula": "WMoB2", "space_group": "I4_1md", "share_of_atoms": 0.5, "formation_energy_eV_per_atom": -0.458, "structure_is_from": "OQMD"}, {"formula": "TaWB2", "space_group": "Amm2", "share_of_atoms": 0.5, "formation_energy_eV_per_atom": -0.642, "structure_is_by_analogy": true}], "energy_above_that_mixture_meV_per_atom": 13}, "structure": {"cell": {"a": 3.094, "b": 3.191, "c": 8.541}, "sites": [["Ta", "1a", 0, 0, 0], ["W", "1c", 0.5, 0, 0.2923], ["W", "1d", 0.5, 0.5, 0.7869], ["Mo", "1b", 0, 0.5, 0.5008], ["B", "1a", 0, 0, 0.7053], ["B", "1b", 0, 0.5, 0.2079], ["B", "1c", 0.5, 0, 0.5838], ["B", "1d", 0.5, 0.5, 0.0902]], "relaxed_in": "r²SCAN", "before_relaxation": {"source": "a calculated one, made by putting other elements into a structure from the Materials Project or the Crystallography Open Database and relaxing it with the learned potential PET-OMat", "space_group": "Pmm2", "cell": {"a": 3.112, "b": 3.207, "c": 8.551}, "sites": [["Ta", "1a", 0, 0, 0], ["W", "1c", 0.5, 0, 0.2925], ["W", "1d", 0.5, 0.5, 0.7869], ["Mo", "1b", 0, 0.5, 0.5006], ["B", "1a", 0, 0, 0.7043], ["B", "1b", 0, 0.5, 0.2088], ["B", "1c", 0.5, 0, 0.5824], ["B", "1d", 0.5, 0.5, 0.0896]]}}, "notes_on_the_results": {"notes": ["The formation energy is relative to bcc Ta, bcc W, bcc Mo and α-rhombohedral B.", "No lower state came from starting with parallel or opposed spins."]}, "run_times": {"relaxation_and_ground_state": ["Our DFT code, r²SCAN single point, 8 runs (8 atoms): from 7 s (432 k-points, light settings) to 22 s (968 k-points) on 4 vCPUs (AMD EPYC), summing to 1.8 min.", "Our DFT code, r²SCAN single point, 5 runs (16 atoms, spin-polarised, light settings): from 9 s (192 k-points) to 14 s (216 k-points) on 16 vCPUs (AMD EPYC), summing to 58 s.", "Our DFT code, r²SCAN relaxation, 2 runs (8 atoms): 8 s (432 k-points, 5 steps) and 10 s (968 k-points, 4 steps) on 16 vCPUs (AMD EPYC).", "Our DFT code, r²SCAN single point with band energies (8 atoms, 528 k-points, bands at 438 k-points): 10 s on 16 vCPUs (AMD EPYC).", "Our DFT code, r²SCAN single point with density of states (8 atoms, 200 k-points, 1,600-point k-mesh for the density of states): 26 s on 4 vCPUs (AMD EPYC).", "Our DFT code, r²SCAN+SOC single point with density of states (8 atoms, 200 k-points, 1,600-point k-mesh for the density of states): 20 s on 16 vCPUs (AMD EPYC).", "Together these used 37 vCPU-minutes."]}}